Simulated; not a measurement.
{"formula": "FeRh4Pt", "space_group": "P4/mmm", "property": "plasma frequency and Fermi velocity", "method": {"name": "r²SCAN", "program": "The DFT code and BoltzTraP2 26.3.1", "known_error": "In our tests on 28 metals, its plasma frequencies missed the measured ones by 13% in the median and were mostly too high, most of all in the magnets Fe and FeSn, at 1.7 and 2.6 times the measured."}, "notes": ["BoltzTraP2 interpolated the bands from 2044 irreducible k-points. The sums over the Fermi surface are at 300 K, without spin–orbit coupling. The plasma frequency is Drude's, unscreened. All electrons are taken to have one mean free path λ, which isn't calculated. Correlations that make electrons heavier are left out.", "These are the figures of the magnetic order that is given, and can change much with that order.", "The remaining notes are on the crystal's structure and ground state.", "r²SCAN puts the magnetic metals Cr, Fe and Co too low in energy beside many of their compounds, so one that has been made can seem unstable, most of all where that element is among its competing phases.", "r²SCAN can give a metal moments that are too large, or that the real one lacks, and can choose the wrong order."], "structure": {"cell": {"a": 2.715, "c": 11.22}, "sites": [["Fe", "1a", 0, 0, 0], ["Rh", "2g", 0, 0, 0.3246], ["Rh", "2h", 0.5, 0.5, 0.1559], ["Pt", "1d", 0.5, 0.5, 0.5]], "relaxed_in": "r²SCAN", "starting_structure": "a calculated one from the Alexandria database"}, "values": {"plasma_frequency_eV": 4.82, "rms_fermi_velocity_1e5_m_per_s": 3.4, "resistivity_times_mean_free_path_1e-16_ohm_m2": 7.85, "lowest_plasma_frequency_eV": 3.56, "highest_plasma_frequency_eV": 5.34, "resistivity_times_mean_free_path_along_best_axis_1e-16_ohm_m2": 6.59, "resistivity_times_mean_free_path_along_worst_axis_1e-16_ohm_m2": 12.7}, "ground_state": {"method": "r²SCAN", "program": "dft", "energy_above_hull_meV_per_atom": 92, "magnetic_order": "antiferromagnetic"}, "notes_on_the_results": {"notes": ["The plasma frequency is 5.34 eV in the ab plane and 3.56 along c, with a root mean square of 4.82. On their own k-mesh, these sums have 1.06 states per eV and atom at the Fermi level.", "The resistivity times λ is 6.59 × 10⁻¹⁶ Ω m² in the ab plane and 12.7 along c, with a harmonic mean of 7.85."]}, "run_times": {"this_property": ["r²SCAN single point with band energies, 15 runs (12 atoms, 675 k-points, spin-polarised): from 16 s (bands at 119 k-points) to 68 s (bands at 320 k-points) on 16 vCPUs, summing to 8.7 min.", "BoltzTraP2, band interpolation and Boltzmann transport, 5 runs (12 atoms, 30 bands): from 5 s (65 irreducible k-points) to 46 s (2,044 irreducible k-points) on 4 vCPUs (AMD EPYC), summing to 79 s.", "Together these used 2.4 vCPU-hours."]}}